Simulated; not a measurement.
{"formula": "Ba2InSbO6", "space_group": "Fm-3m", "property": "point defect", "of": {"defect": "N on O's site"}, "method": {"name": "HSE06 supercell at one k-point, with the atoms held where r²SCAN left them after a search in PBEsol, and corrected for its size", "program": "VASP 6.6.1, with our DFT code for the band gap and the permittivities, and pydefect 0.10.1 for the correction", "known_error": "Only two deep acceptors' levels were checked, which were 0.06 and 0.13 eV deeper than measured."}, "notes": ["Charges from +1 to −1 were calculated, in a supercell of 60 atoms whose images lie 10.2 Å apart. There, at one mean-value k-point, away from Γ, VASP relaxed eleven defect structures with PBEsol, and then, with r²SCAN, the best at each charge that the defect held. A relaxation stops, often at its first step in the second functional, once it is predicted to gain under 4 meV more in the first or 8 meV in the second, and that gain is counted. One that runs out of steps may have up to 50 meV left. The size correction (after Kumagai and Oba) uses a static permittivity of 18.2.", "VASP then ran HSE06 on three of the defect's structures and on the perfect cell, with the atoms held. Those are the states that were stable in r²SCAN or might become so, and the hybrid hasn't tested any other charge. The valence-band top is the perfect cell's highest level, moved by r²SCAN's step from its k-point to the true top, and the gap of 2.6 eV is HSE06's by our DFT code. These values leave out spin–orbit coupling, which hardly changes the ground state's gap.", "Each charge's spin was chosen at a k-point that splits degenerate levels, and in PBEsol unless another came close there, so a higher one may be the true one. Only the nearest neighbours are listed, so longer bonds may be left out.", "The remaining notes are on the crystal's structure and ground state.", "The gap of an oxide of Zn, Cd, In or tetravalent Sn in r²SCAN is often half the real one."], "caution": "Some of these results are doubtful; see the notes after them.", "structure": {"cell": {"a": 8.291}, "sites": [["Ba", "8c", 0.25, 0.25, 0.25], ["In", "4a", 0, 0, 0], ["Sb", "4b", 0.5, 0.5, 0.5], ["O", "24e", 0.26, 0, 0]], "relaxed_in": "r²SCAN", "starting_structure": "a calculated one from the Materials Cloud three-dimensional crystals database, as copied in the data set Massive Atomic Diversity"}, "values": {"host_band_gap_eV": 2.62, "stable_charges": [1, 0, -1], "transition_levels": [{"charges": "+1/0", "above_valence_band_eV": 1.22, "below_conduction_band_eV": 1.4}, {"charges": "0/-1", "above_valence_band_eV": 2.27, "below_conduction_band_eV": 0.35}]}, "ground_state": {"method": "r²SCAN", "program": "our DFT code", "energy_above_hull_meV_per_atom": 0, "magnetic_order": "none"}, "notes_on_the_results": {"notes": ["As the Fermi level rises through the gap, the defect's charge goes from +1 to 0, then −1. (+1/0) lies 1.22 eV above the valence-band top and 1.40 eV below the conduction-band bottom. (0/−1) lies 2.27 eV above the valence-band top and 0.35 eV below the conduction-band bottom.", "Counting from the valence-band top, the study from r²SCAN's energies, in the same gap, has (+1/0) at 1.31 eV; (0/−1) at 2.34 eV.", "At a charge of −1, it has 1 Sb at 1.96 Å, 1 In at 2.09 Å and 2 Ba at 2.82 to 2.88 Å, where O had 1 Sb at 1.99 Å, 1 In at 2.16 Å and 2 Ba at 2.93 Å. At a charge of 0, with one unpaired electron and 80% of the atoms' spin on one N, it has 1 Sb at 2.04 Å, 1 In at 2.16 Å and 3 Ba at 2.92 to 2.96 Å, where O had 1 Sb at 1.99 Å, 1 In at 2.16 Å and 3 Ba at 2.93 Å. At a charge of +1, with two unpaired electrons and 78% of the atoms' spin on one N, it has 1 Sb at 2.11 Å, 1 In at 2.24 Å and 4 Ba at 3.03 Å, where O had 1 Sb at 1.99 Å, 1 In at 2.16 Å and 4 Ba at 2.93 Å.", "HSE06 often makes so wide a gap too narrow, by a few tenths of an eV or, in the widest, by over 2 eV, so levels may lie further from one edge or both than is given, and one just inside the true gap may be missed."]}, "run_times": {"this_property": ["Our DFT code, HSE06 single point (10 atoms, 4×4×4 k-mesh): 19 s on 16 vCPUs (AMD EPYC).", "Our DFT code, r²SCAN single point with band energies (10 atoms, 5×5×5 k-mesh, bands at 4 k-points): 6 s on 4 vCPUs (AMD EPYC).", "Our DFT code, r²SCAN DFPT Γ-point phonons, permittivity and Born charges with their ground state (10 atoms, 5×5×5 k-mesh, further k-points of its own for the field's response): 25 s on 16 vCPUs (AMD EPYC).", "pydefect, finite-size charge corrections, 11 runs: 2 to 3 s each on 4 vCPUs (AMD EPYC), summing to 24 s.", "Its runs, timed or not, include those on the perfect crystal, and the semilocal search for the defect's structures."]}}